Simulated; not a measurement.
{"formula": "C15H12CrN2O2S2", "space_group": "P-1", "property": "spin–orbit splittings at the band edges", "method": {"name": "r²SCAN with spin–orbit coupling", "program": "dft", "known_error": "In our tests on 11 semiconductors with no atom heavier than tellurium, r²SCAN's split-off energies were typically 5% under the measured ones (in Carrier and Wei, arXiv:cond-mat/0403409), while its gaps are usually too narrow, and its spin splittings have had only one test against measurement (Sakano et al., arXiv:1205.3005)."}, "notes": ["The bands, and so the gap, were made self-consistent with spin–orbit coupling, with no atom moved.", "The crystal has an inversion, which with time reversal keeps every level twofold, so no band's spins are split.", "Coordinates of k are in the reciprocal axes of the conventional cell.", "The remaining notes are on the crystal's structure and ground state.", "In a crystal of molecules, the gap in r²SCAN+rVV10 was typically 35 to 45% narrower than by G₀W₀ in our tests."], "structure": {"cell": {"a": 7.618, "b": 9.679, "c": 11.526, "alpha": 67.3, "beta": 85.83, "gamma": 67.87}, "sites": [["N", "2i", 0.0101, 0.1194, 0.3624], ["N", "2i", 0.0387, 0.7685, 0.8588], ["H", "2i", 0.0347, 0.5371, 0.2809], ["H", "2i", 0.1293, 0.2232, 0.9426], ["H", "2i", 0.1446, 0.4067, 0.0409], ["H", "2i", 0.1661, 0.3848, 0.5355], ["H", "2i", 0.2739, 0.1572, 0.4408], ["H", "2i", 0.291, 0.5672, 0.73], ["H", "2i", 0.3533, 0.5507, 0.0346], ["H", "2i", 0.4307, -0.0011, 0.8967], ["H", "2i", 0.4541, 0.0968, 0.6469], ["H", "2i", 0.426, 0.4001, 0.8659], ["H", "2i", 0.4814, 0.407, 0.7126], ["H", "2i", 0.4866, 0.3011, 0.4335], ["Cr", "2i", 0.0683, 0.1365, 0.7371], ["C", "2i", 0.0553, 0.1984, 0.2484], ["C", "2i", 0.0889, 0.3545, 0.7326], ["C", "2i", 0.1213, 0.874, 0.1596], ["C", "2i", 0.1327, 0.7522, 0.3827], ["C", "2i", 0.1766, 0.2284, 0.8508], ["C", "2i", 0.1944, 0.3131, 0.6356], ["C", "2i", 0.1964, 0.2709, 0.2415], ["C", "2i", 0.221, 0.3816, 0.127], ["C", "2i", 0.2944, 0.242, 0.3519], ["C", "2i", 0.3357, 0.1106, 0.8265], ["C", "2i", 0.3466, 0.1619, 0.6939], ["C", "2i", 0.3381, 0.4632, 0.1239], ["C", "2i", 0.4115, 0.3236, 0.3477], ["C", "2i", 0.4342, 0.4796, 0.7699], ["C", "2i", 0.4356, 0.4359, 0.2335], ["O", "2i", 0.2442, 0.8804, 0.0947], ["O", "2i", 0.2642, 0.6786, 0.4556], ["S", "2i", 0.1526, 0.9522, 0.6381], ["S", "2i", 0.1929, 0.8537, 0.8388]], "relaxed_in": "r²SCAN+rVV10", "starting_structure": "a measured one from the Crystallography Open Database"}, "values": {"r²SCAN_gap_without_the_coupling_eV": 2.15, "r²SCAN_gap_with_the_coupling_eV": 2.15, "valence_top_at": "near k = (0, 0.08, 0.17)", "conduction_bottom_at": "zone-boundary point k = (0.5, 0, 0)", "valence_spin_splitting_meV": 0, "valence_spin_splitting_coefficient_α_eV_Å": 0, "conduction_spin_splitting_meV": 0, "conduction_spin_splitting_coefficient_α_eV_Å": 0}, "ground_state": {"method": "r²SCAN+rVV10", "program": "dft", "energy_above_hull_meV_per_atom": 306, "magnetic_order": "none"}, "notes_on_the_results": {"notes": ["Without the coupling, neither edge is a threefold level that lies clear of the other bands, so no split-off energy is given.", "The remaining notes are on the crystal's structure and ground state.", "Its volume ends 5% smaller than in the measured structure from which it began. The calculation leaves out thermal and zero-point expansion."]}, "run_times": {"this_property": ["r²SCAN single point, 2 runs (68 atoms): 6 s (18 k-points) and 14 s (60 k-points) on 16 vCPUs (AMD EPYC).", "r²SCAN single point with band energies, 2 runs (68 atoms, 18 k-points): 11 s (bands at 33 k-points) and 21 s (bands at 95 k-points) on 16 vCPUs (AMD EPYC).", "r²SCAN+SOC single point with band energies (68 atoms, 18 k-points, with a search for the band edges over many further k-points): 76 s on 16 vCPUs (Intel Xeon).", "Together these used 34 vCPU-minutes."]}}